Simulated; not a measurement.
{"formula": "RuOsTe4", "space_group": "P2/m", "property": "Mössbauer parameters", "of": {"nucleus": "189Os"}, "method": {"name": "r²SCAN", "program": "dft", "known_error": "These runs use's own PAW data, which differ from the ground state's."}, "notes": ["The parameters are for atoms at rest. Velocities are for the γ ray of 36.2 keV. The coupling is eQVzz, for the ground level's tabulated quadrupole moment Q of +860 mb (Stone, IAEA, INDC(NDS)-0833, 2021).", "The isomer shift is against a source of ¹⁸⁹Ir, from the density at the nucleus by a straight line that is fitted to the measured shifts of 5 sites. So few sites, none of them in an alloy, make the known error itself unsure, and three of them are complex ions, which we calculated in salts of our own choice. We haven't compared this nucleus's calculated couplings with measured ones.", "Spin–orbit coupling is left out, which can move the gradients at and beside Os and Te. In our tests it moved some heavy elements' by next to nothing, and Bi's in Bi₂Se₃ by over half."], "caution": "The crystal's structure or ground state is in some doubt; see the notes after the results.", "structure": {"cell": {"a": 5.328, "b": 4.056, "c": 6.439, "beta": 89.97}, "sites": [["Ru", "1a", 0, 0, 0], ["Os", "1h", 0.5, 0.5, 0.5], ["Te", "2m", 0.2213, 0, 0.633], ["Te", "2n", 0.2792, 0.5, 0.1329]], "relaxed_in": "r²SCAN", "starting_structure": "a calculated one from the Open Quantum Materials Database"}, "values": {"sites": {"Os": {"isomer_shift_mm_per_s": 0.93, "quadrupole_coupling_mm_per_s": -8.07, "Vzz_1e21_V_per_m2": -11.3, "asymmetry": 0.52, "Vzz_axis": "along b"}}}, "ground_state": {"method": "r²SCAN", "program": "dft", "energy_above_hull_meV_per_atom": 0, "magnetic_order": "none"}, "notes_on_the_results": {"notes": ["By Löwdin's projections in the DFT code, Os's d orbitals hold 7.36 electrons, and dxy + dx²−y² − (dxz + dyz)/2 − dz² is −0.05, with z along the axis of Vzz. These counts move charge from anions to cations, so they compare only between sites with like neighbours, and to about 0.03 electron. A positive imbalance makes Vzz more positive, but uneven p orbitals, which aren't counted, often outweigh it.", "The remaining notes are on the crystal's structure and ground state.", "Without spin–orbit coupling, a narrow gap in r²SCAN of a compound of Sb, Te, Hg or Tl can be too wide as well as too narrow."]}, "run_times": {"this_property": ["r²SCAN single point with electric field gradients (6 atoms, 280 k-points): 23 s on 4 vCPUs (Intel Xeon).", "r²SCAN single point (6 atoms, 280 k-points): 13 s on 4 vCPUs (AMD EPYC).", "Together these used 2.4 vCPU-minutes."]}}